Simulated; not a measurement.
{"formula": "Rb3Mn2Cl7", "space_group": "I4/mmm", "property": "dielectric response", "method": {"name": "r²SCAN+U+rVV10 (U = 1.7 eV on Mn) finite displacements for the vibrations and the Born charges, by forces and Berry phases, and HSE06 perturbation theory for the electronic permittivity, at 0 K, in its magnetic order and averaged over that order's domains", "program": "dft", "known_error": "In our tests of this method on magnetic insulators in which HSE06 gave a value, most of them with a U, the electronic permittivity was typically 5% from the measured one (12 crystals, whose mean errors reached 10%), and the static one typically 7% (15, many measured at room temperature, whose mean errors reached 21%)."}, "notes": ["The indices and the reflectance, at normal incidence, hold well below the gap and above the vibrations, and the polarisability is by Clausius and Mossotti's relation. A single permittivity is a mean over directions, and the single index and the reflectance follow from the mean electronic permittivity. The principal indices are listed lowest first, and the birefringence is their spread.", "Tensors have x along a and y in the plane of a and b, and a Born tensor is that of the atom at its site's listed position, with a row for each direction of the field. An element's sites are numbered in the structure's order.", "The listed frequencies are harmonic, at Γ and transverse, with each degenerate set given once. Stability away from Γ wasn't calculated.", "The remaining notes are on the crystal's structure and ground state.", "In our tests on five chlorides and bromides, the gap in r²SCAN with a U was up to 1.5 eV too narrow.", "r²SCAN+U+rVV10 can choose the wrong magnetic order, or give one to a crystal that really has none."], "caution": "Some of these results are doubtful; see the notes after them.", "values": {"static_permittivity": 7.74, "electronic_permittivity": 2.79, "ionic_permittivity": 4.95, "refractive_index": 1.67, "principal_refractive_indices": [1.656, 1.679, 1.679], "birefringence": 0.022, "reflectance_below_the_gap": 0.063, "electronic_polarisability_Å3_per_formula_unit": 29.4, "static_permittivity_tensor": [[8.52, 0, 0], [0, 8.52, 0], [0, 0, 6.18]], "electronic_permittivity_tensor": [[2.82, 0, 0], [0, 2.82, 0], [0, 0, 2.74]], "born_charges_e": [{"site": "Rb1", "mean": 1.22, "tensor": [[1.27, 0, 0], [0, 1.27, 0], [0, 0, 1.14]]}, {"site": "Rb2", "mean": 1.23, "tensor": [[1.19, 0, 0], [0, 1.19, 0], [0, 0, 1.31]]}, {"site": "Mn", "mean": 2.47, "tensor": [[2.55, 0, 0], [0, 2.55, 0], [0, 0, 2.31]]}, {"site": "Cl1", "mean": -1.23, "tensor": [[-0.88, 0, 0], [0, -0.88, 0], [0, 0, -1.92]]}, {"site": "Cl2", "mean": -1.2, "tensor": [[-0.96, 0, 0], [0, -0.96, 0], [0, 0, -1.69]]}, {"site": "Cl3", "mean": -1.25, "tensor": [[-2.09, 0, 0], [0, -0.89, 0], [0, 0, -0.77]]}], "infrared_active_frequencies_cm-1": [53, 68, 75, 94, 97, 109, 121, 138, 221, 241, 255], "permittivity_that_each_adds": [0.0, 1.33, 0.02, 0.13, 0.33, 0.0, 1.89, 0.46, 0.26, 0.08, 0.46], "other_optical_frequencies_cm-1": [37, 73, 82, 97, 106, 109, 111, 120, 163, 249, 254], "highest_polar_longitudinal_frequency_cm-1": 294}, "structure": {"cell": {"a": 5.03, "c": 26.048}, "sites": [["Rb", "2a", 0, 0, 0], ["Rb", "4e", 0, 0, 0.1815], ["Mn", "4e", 0, 0, 0.4015], ["Cl", "2b", 0, 0, 0.5], ["Cl", "4e", 0, 0, 0.3057], ["Cl", "8g", 0, 0.5, 0.0947]], "relaxed_in": "r²SCAN+U+rVV10 (U = 1.7 eV on Mn)", "starting_structure": "a calculated one from the Materials Project"}, "ground_state": {"method": "r²SCAN+U+rVV10", "program": "dft", "energy_above_hull_meV_per_atom": 0, "magnetic_order": "antiferromagnetic"}, "notes_on_the_results": {"notes": ["Those differ slightly, which adds to the error of any difference between the runs, and can by itself fail a check.", "Perturbation theory here doesn't take r²SCAN with spin, so the electronic permittivity is HSE06's, on the same structure. The field's k-mesh was a little too coarse. So HSE06's response is corrected by half of the change that PBEsol+U shows from that mesh to a converged one, since HSE06's electronic permittivity changed by about that share in our tests. Uncorrected, the mean electronic permittivity is 2.78.", "Of the 4.95 that the ions add to the mean permittivity, 1.89 comes from the vibration at 121 cm⁻¹ (kinetic energy 60% Cl and 38% Mn), 1.33 from that at 68 cm⁻¹ (53% Rb, 31% Cl and 16% Mn) and 0.46 from that at 255 cm⁻¹ (83% Cl and 17% Mn). The polar vibrations' mean frequency, weighted by what each adds and taken over inverse squares, is 99 cm⁻¹.", "The lowest optical vibration's kinetic energy is 57% Rb, 30% Cl and 13% Mn, and the highest one's 83% Cl and 17% Mn.", "The structure's symmetry forbids piezoelectricity.", "For comparison, the crystal was relaxed again and calculated wholly in PBEsol, with a U of 3.9 eV on Mn, without dispersion forces. Its volume there is 0.2% smaller. Its gap on the k-mesh is then 4.17 eV. That gives a mean electronic permittivity of 3.01 and a static one of 9.72, with the lowest vibration at 34 cm⁻¹. That relaxation, and any run in PBEsol with phonons or Berry phases, count in this record's times, but not in its values.", "The remaining notes are on the crystal's structure and ground state.", "Learned potentials relaxed some other structures of this formula and put them higher, and DFT didn't calculate them, so one may still be lower."]}, "run_times": {"this_property": ["r²SCAN+U+rVV10 finite-difference Γ-point phonons with their ground state (24 atoms, 24 k-points, spin-polarised): 6.8 min on 16 vCPUs (AMD EPYC).", "r²SCAN+U+rVV10 single point with Berry-phase polarisation, 17 runs (24 atoms, 4×4×4 k-mesh, spin-polarised): 15 s to 1.9 min each on 16 vCPUs, summing to 15 min.", "HSE06 single point (24 atoms, 6 k-points, spin-polarised): 57 s on 16 vCPUs (Intel Xeon).", "HSE06 DFPT permittivity and Born charges with their ground state (24 atoms, 6 k-points, spin-polarised): 15 min on 32 vCPUs (AMD EPYC).", "PBEsol+U single point (24 atoms, 24 k-points, spin-polarised): 19 s on 4 vCPUs (AMD EPYC).", "PBEsol+U single point (24 atoms, 64 k-points, spin-polarised): 13 s on 16 vCPUs (AMD EPYC).", "PBEsol+U single point (24 atoms, 64 k-points, spin-polarised): 13 s on 16 vCPUs (Intel Xeon).", "PBEsol+U single point with band energies, 2 runs (24 atoms, 64 k-points, spin-polarised): 27 s (bands at 28 k-points) and 34 s (bands at 40 k-points) on 16 vCPUs (Intel Xeon).", "PBEsol+U DFPT permittivity and Born charges with their ground state (24 atoms, 6 k-points, spin-polarised): 69 s on 16 vCPUs (Intel Xeon).", "PBEsol+U DFPT permittivity and Born charges with their ground state (24 atoms, 24 k-points, further k-points of its own for the field's response, spin-polarised): 23 s on 16 vCPUs (AMD EPYC).", "PBEsol+U relaxation (24 atoms, 24 k-points, spin-polarised, 4 steps): 15 s on 16 vCPUs (AMD EPYC).", "PBEsol+U single point with band energies, 2 runs (24 atoms, 64 k-points, spin-polarised): 22 s (bands at 28 k-points) and 30 s (bands at 40 k-points) on 16 vCPUs (AMD EPYC).", "PBEsol+U DFPT Γ-point phonons, permittivity and Born charges with their ground state (24 atoms, 24 k-points, further k-points of its own for the field's response, spin-polarised): 3.0 min on 16 vCPUs (Intel Xeon).", "Together these used 16 vCPU-hours."]}}